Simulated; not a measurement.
{"formula": "YSc2", "space_group": "R-3m", "property": "optical response and colour of a metal", "method": {"name": "r²SCAN", "program": "dft", "known_error": "In our tests on 21 metals, its reflectance near 633 nm missed the measured one by 4 percentage points in the median, but by 19 to 28 in copper, TiN and AuAl₂, and in an earlier test by 38 in VN."}, "notes": ["The spectrum is that of independent particles, without local fields or spin–orbit coupling. The free electrons' damping isn't calculated, but taken as 0.1 eV. The transitions between bands are smeared by 0.1 eV, and their lifetimes, which would smooth peaks and dips, are left out.", "A reflectance is a flat surface's at normal incidence, and the colour is that of its mirror reflection in daylight. They and ε are means over polarisations. The film is free-standing and has that mean ε, and the sunlight is AM1.5G. The sphere is far smaller than the wavelength, and a value for a range is a mean over photon energy.", "These are the figures of the magnetic order that is given, and can change much with that order. The plasma energy and colour can be far off if the moments are false.", "The lowest plasmon is taken as the first energy at which ε₁ rises through zero with an ε₂ under 2, or under 5 if that zero is sharp. The strongest peak of energy loss can lie far higher. Over 8 eV ε₁ often grazes zero, so the plasmon can be many eV wide, and another zero could have counted. Its energy hasn't been tested against measurement.", "The remaining notes are on the crystal's structure and ground state.", "r²SCAN can give a metal moments that are too large, or that the real one lacks, and can choose the wrong order."], "structure": {"cell": {"a": 3.406, "c": 24.692}, "sites": [["Y", "3a", 0, 0, 0], ["Sc", "6c", 0, 0, 0.2197]], "relaxed_in": "r²SCAN", "starting_structure": "a calculated one, made by putting other elements into a structure from the Materials Project or the Crystallography Open Database and relaxing it with the learned potential PET-OMat"}, "values": {"unscreened_plasma_energy_of_free_electrons_eV": 2.45, "least_unscreened_plasma_energy_over_polarisations_eV": 1.39, "polarisation_of_plasmon_and_onset": "across c", "lowest_plasmon_eV": 12.56, "interband_onset_eV": null, "reflectance_percent": {"450 nm": 53, "550 nm": 56, "633 nm": 56, "650 nm": 56}, "permittivity_at_633_nm": {"ε1": -2.2, "ε2": 20}, "interband_ε2": {"0.5 eV": 60, "0.75 eV": 34, "1 eV": 26, "1.25 eV": 29, "1.5 eV": 25, "2 eV": 20, "3 eV": 9.9, "5 eV": 4.3}, "plasmonic_quality_−ε1/ε2_at_633_nm": 0.11, "colour_CIELAB": {"L*": 80, "a*": 0, "b*": 3, "C*": 3}, "sunlight_absorbed_by_an_opaque_piece_percent": 44, "daylight_through_a_10_nm_film_percent": 27, "width_of_hyperbolic_range_eV": 0.0, "absorption_of_a_small_sphere_in_water_um2_per_um3": {"400 to 700 nm": 20, "700 to 1350 nm": 5.2}, "mean_interband_ε2_from_800_to_2500_nm": 33}, "ground_state": {"method": "r²SCAN", "program": "dft", "energy_above_hull_meV_per_atom": 59, "magnetic_order": "antiferromagnetic"}, "notes_on_the_results": {"notes": ["The free electrons' plasma energy is 2.45 eV (2.8 across c and 1.4 along c). The plasmon is given for light polarised across c, where the crystal conducts best. That polarisation's ε₁ first rises through zero at 0.36 eV, but with an ε₂ of 41 that is too damped to count as a plasmon. The lowest zero that is sharp, or has little loss, is the plasmon at 12.56 eV. By axis, the lowest plasmons are: none under 8 eV (a zero at 0.36 eV is too damped) across c and 5.67 eV (a zero at 0.13 eV is too damped) along c.", "Up to 8 eV, the mean ε₂ of the transitions between bands has local peaks of 60 at 0.5 eV and 5.1 at 6.8 eV. For light polarised across c, the ε₂ of the transitions between bands is already over 1 at 0.3 eV, the lowest energy that is looked at, so no onset is given. A clear window, in which it stays under 1 just above the plasmon, is looked for only where the plasmon lies under 5 eV.", "At 633 nm, by axis, ε is −4.1 + 20i across c and 1.6 + 20i along c. Depending on the polarisation, it reflects 58% across c and 53% along c, a contrast of 5 points.", "The absorption of a small sphere of it in water has no strong, clear peak between 0.5 and 5 eV, but rises to 106 μm² per μm³ by 5 eV. The sphere's plasmon needs ε₁ near −3.5 and a small ε₂.", "From 5.68 eV to 6.75 eV, ε₁ is negative for one polarisation and positive for another, and that is the widest of several such stretches. But to count as hyperbolic it has to be larger in size than ε₂ in both, and no such range is 0.05 eV wide. Within that stretch it comes nearest at 6.28 eV, where ε is −0.82 + 3.4i across c and 0.72 + 2.9i along c.", "The remaining notes are on the crystal's structure and ground state.", "Another structure of this formula, one from Alexandria in space group C2/m, lies 20 meV per atom below the crystal."]}, "run_times": {"this_property": ["r²SCAN single point with independent-particle optics (3 atoms, 3,200 k-points, 57 bands, k·p interpolation between the k-points, spin-polarised): 2.8 min on 4 vCPUs (Intel Xeon)."]}}